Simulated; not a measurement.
{"formula": "TiGeTe6", "space_group": "C2/m", "property": "point defect", "of": {"defect": "As on Te's site", "site": ["Te", "4i", 0.3456, 0, 0.9812]}, "method": {"name": "HSE06 supercell at one k-point, with the atoms held where r²SCAN+rVV10 left them after a search in PBEsol, and corrected for its size", "program": "VASP 6.6.1, with our DFT code for the band gap and the permittivities, and pydefect 0.10.1 for the correction"}, "notes": ["Only the nearest neighbours are listed, so longer bonds may be left out.", "A shallow level's depth isn't the hybrid's own, since the model takes its mass and permittivity from the study in r²SCAN."], "caution": "Some of these results are doubtful; see the notes after them.", "values": {"host_band_gap_eV": 0.56, "stable_charges": [0, -1], "transition_levels": [{"charges": "0/-1", "above_valence_band_eV": 0.0, "below_conduction_band_eV": 0.56, "kind": "shallow acceptor"}]}, "structure": {"cell": {"a": 14.289, "b": 3.916, "c": 17.631, "beta": 104.96}, "sites": [["Ti", "4i", 0.2357, 0, 0.2598], ["Ge", "4i", 0.2203, 0, 0.4066], ["Te", "4i", 0.0893, 0, 0.1163], ["Te", "4i", 0.1281, 0, 0.6545], ["Te", "4i", 0.1831, 0, 0.8202], ["Te", "4i", 0.3456, 0, 0.9812], ["Te", "4i", 0.3746, 0, 0.5361], ["Te", "4i", 0.4149, 0, 0.7459]], "relaxed_in": "r²SCAN+rVV10", "starting_structure": "a calculated one from the Materials Project"}, "ground_state": {"method": "r²SCAN+rVV10", "program": "our DFT code", "energy_above_hull_meV_per_atom": 0, "magnetic_order": "none"}, "notes_on_the_results": {"notes": ["Charges from +1 to −1 were calculated, in a supercell of 80 atoms whose images lie 12.1 Å apart. There, at one mean-value k-point, away from Γ, VASP relaxed ten defect structures with PBEsol, and then, with r²SCAN+rVV10, the best at each charge that the defect held. A relaxation stops, often at its first step in the second functional, once it is predicted to gain under 4 meV more in the first or 8 meV in the second, and that gain is counted. One that runs out of steps may have up to 50 meV left. The size correction (after Kumagai and Oba) uses a static permittivity of 9 to 66 by axis, from our DFT code's perturbation theory with r²SCAN. That functional gives this crystal a direct gap of only 0.53 eV, so the permittivity is a rough one, from a coarse k-mesh that avoids the points of high symmetry. Of three sites it is on the one that is lowest at a charge of −1, by 0.01 and 0.23 eV in PBEsol. Its other charges were started only there, and on another site its levels may differ. Of the six sites that Te has, only three were calculated.", "VASP then ran HSE06 on two of the defect's structures and on the perfect cell, with the atoms held. Those are the states that were stable in r²SCAN or might become so, and the hybrid hasn't tested any other charge. The valence-band top is the perfect cell's highest level, moved by r²SCAN's step from its k-point to the true top, and the gap of 0.6 eV is HSE06's by our DFT code. These values leave out spin–orbit coupling, which narrows the ground state's gap by 0.05 eV.", "As the Fermi level rises through the gap, the defect's charge goes from 0 to −1. (0/−1) is shallow: no deeper state of its hole was found, and a hydrogen-like model with a calculated band mass of 0.52 free-electron masses binds it by under 0.01 eV. No positive state was found to be stable in the gap.", "Counting from the valence-band top, the study from r²SCAN+rVV10's energies, in the same gap, has (0/−1) shallow, under 0.01 eV from the valence-band top by a hydrogen-like model.", "At a charge of −1, it has 3 Te at 2.67 to 2.74 Å, where Te had 3 Te at 2.91 to 3.17 Å, and lies 0.3 Å off the site.", "In HSE06 some of the charge is in a band at a charge of 0, so that state is left out.", "These further numbers aren't settled. A state at a charge of 0 isn't counted, since some of the charge is in a band. If it is counted, then by HSE06's own states, at 0 and −1, (0/−1) lies 0.08 eV above the valence-band top. The energy of so spread a hole depends on the cell. At its one k-point, the perfect crystal's highest filled level lies 0.04 eV below the valence-band top, and the hole gains up to 0.05 eV by exchange with itself.", "The remaining notes are on the crystal's structure and ground state.", "In r²SCAN+rVV10, a gap as narrow as this crystal's is often half the real one, or less."], "on_the_method": {"known_error": "Only two deep acceptors' levels were checked, which were 0.06 and 0.13 eV deeper than measured."}}, "run_times": {"this_property": ["Our DFT code, r²SCAN single point (16 atoms, 24 k-points): 12 s on 4 vCPUs (AMD EPYC).", "Our DFT code, r²SCAN single point (16 atoms, 90 k-points): 7 s on 16 vCPUs (AMD EPYC).", "Our DFT code, r²SCAN single point with band energies, 4 runs (16 atoms, 60 k-points): from 11 s (bands at 11 k-points) to 37 s (bands at 88 k-points) on 16 vCPUs (AMD EPYC), summing to 91 s.", "Our DFT code, HSE06 single point with band energies (16 atoms, 40 k-points, bands at 9 k-points): 6.9 min on 32 vCPUs (AMD EPYC).", "Our DFT code, HSE06 single point (16 atoms, 40 k-points): 4.3 min on 32 vCPUs (AMD EPYC).", "Our DFT code, r²SCAN single point with band energies (16 atoms, 48 k-points, bands at 4 k-points): 25 s on 4 vCPUs (AMD EPYC).", "Our DFT code, r²SCAN DFPT permittivity and Born charges with their ground state (16 atoms, 24 k-points): 7.0 min on 16 vCPUs (AMD EPYC).", "Our DFT code, r²SCAN DFPT Γ-point phonons with their ground state (16 atoms, 24 k-points): 36 min on 16 vCPUs (AMD EPYC).", "pydefect, finite-size charge corrections, 10 runs: 2 to 4 s each on 4 vCPUs (AMD EPYC), summing to 28 s.", "Its runs, timed or not, include those on the perfect crystal, and the semilocal search for the defect's structures."]}}